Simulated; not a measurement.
{"formula": "BaSr2CaCu", "space_group": "P4/mmm", "property": "orbital make-up of the electronic states", "method": {"name": "r²SCAN, with Löwdin's projections of the states", "program": "our DFT code", "known_error": "In our tests on 61 crystals, our DFT code and VASP agreed within 0.05 eV on a centre and 1 point on a share nine times in ten, but another choice of orbitals often changes a share by 10 to 60% of itself, and typically moves a centre by 0.1 eV, or by 0.3 for an early metal's d and 0.7 for a metal's p."}, "notes": ["Our DFT code projects the states on free atoms' orbitals, made orthogonal by Löwdin's method, and our own script averages over energy, so counts and shares are approximate.", "A shell's centre is the mean energy of the middle 80% of its filled states, over all its element's atoms, and its marks are the means around their 10% and 90% points. Its count includes its share of the bonds, so a formally empty shell has one too.", "Energies are from the Fermi level, and states are counted down to −12 eV, or −17 for Ba 5p. A shell may have gaps between its marks, so its centre is a mean and needn't be a level. Weight in a distant band can pull a mark far out, and the centre too.", "Densities of states are of both spins, and are converged to about 5%, except beside narrow peaks and in dips. Those at the Fermi level are averaged over about 0.1 eV, so beside a steep edge they take in its tail.", "The rest of the states lies in shells that aren't named, such as most elements' outer s, or in no orbital, as between the atoms. Most metals' empty p shells aren't projected on, so their neighbours' counts and shares take in part of that weight.", "The empty d shells of Ba, Sr and Ca are projected on for the shares, and not for the counts.", "The d shells of Ba, Sr and Ca are wide enough to take in part of the neighbours' states, so their weight at the Fermi level can be too high.", "These states are calculated without spin–orbit coupling, which would split Ba 5p."], "structure": {"cell": {"a": 6.157, "c": 6.215}, "sites": [["Ba", "1a", 0, 0, 0], ["Sr", "2e", 0, 0.5, 0.5], ["Ca", "1c", 0.5, 0.5, 0], ["Cu", "1b", 0, 0, 0.5]], "relaxed_in": "r²SCAN", "starting_structure": "a calculated one from the Alexandria database"}, "values": {"filled_shells": {"Ba 5p": {"electrons_per_atom": 6.0, "centre_eV": -14.43, "lower_mark_eV": -14.5, "upper_mark_eV": -14.4}, "Cu 3d": {"electrons_per_atom": 9.9, "centre_eV": -3.24, "lower_mark_eV": -3.3, "upper_mark_eV": -3.2}}, "states_at_the_fermi_level_per_eV_per_atom": 0.83, "mean_states_per_eV_per_atom_in_ranges_from_the_fermi_level": {"−1.5 to 0 eV": 0.66, "−0.3 to 0 eV": 0.7, "0 to 0.3 eV": 1.36, "0 to 1.5 eV": 1.59}, "shares_at_the_fermi_level_percent": {"Sr 4d": 33, "Ba 5d": 24, "Ca 3d": 14, "Cu 3d": 1, "the rest": 28}, "states_at_the_fermi_level_per_eV_per_atom_of_its_element": {"Ba 5d": 1.01, "Sr 4d": 0.68, "Ca 3d": 0.58, "Cu 3d": 0.031}}, "ground_state": {"method": "r²SCAN", "program": "our DFT code", "energy_above_hull_meV_per_atom": 97, "magnetic_order": "none"}, "notes_on_the_results": {"notes": ["Within 1.5 eV of the Fermi level the density of states, per eV and atom and averaged over about 0.1 eV, is highest (2.01) at +0.55 eV. Within 1.5 eV of the Fermi level it is lowest (0.24) at the lower end of that range."]}, "run_times": {"this_property": ["Our DFT code, r²SCAN single point with density of states, 2 runs (5 atoms, 6×6×6 k-mesh, 11×11×11 k-mesh for the density of states): 64 to 70 s each on 4 vCPUs (Intel Xeon).", "Of these, the runs added for the analysis of the shells (methods run: r²SCAN) used 4.7 vCPU-minutes.", "Of these, the runs added for the analysis of the Fermi level (methods run: r²SCAN) used 4.3 vCPU-minutes.", "A calculation may also rest on runs that weren't added for it."]}}